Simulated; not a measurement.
{"formula": "Cr2TiO5", "space_group": "C2/c", "property": "electric field gradients and quadrupole couplings", "method": {"name": "r²SCAN+U (U = 1 eV on Cr and 1.4 eV on Ti)", "program": "dft", "known_error": "In our tests on 74 crystals, none a known magnet or with a U, 83 quadrupole couplings lay typically 10% from the measured ones, but small ones can be far off, and in four salts with nearly degenerate d orbitals Fe's Mössbauer splittings were mostly 1.6 to 3 times too large."}, "notes": ["The gradients are for atoms at rest. Vzz is the tensor's principal value of largest size. A coupling is the size of eQVzz/h, for the isotope's tabulated quadrupole moment Q (Stone, IAEA, INDC(NDS)-0833, 2021). A site's number counts its element's sites in the structure's order.", "The gradients are those of the magnetic state, whose order, uneven filling of the orbitals or slight distortion can give a site a gradient or an asymmetry that the structure's symmetry forbids. Where it makes a site's atoms differ, the largest is given. An NQR line leaves out the hyperfine field of that order, which would split it.", "The remaining notes are on the crystal's structure and ground state.", "In our tests on oxides, the gap in r²SCAN with a U missed measured ones by 0.5 eV on average, and was about as often too wide as too narrow.", "r²SCAN+U can choose the wrong magnetic order, or give one to a crystal that really has none."], "caution": "Some of these results are doubtful; see the notes after them.", "values": {"sites": {"Cr": {"Vzz_1e21_V_per_m2": 1.23, "asymmetry": 0.87, "isotope": "53Cr", "quadrupole_coupling_size_MHz": 4.45, "highest_NQR_line_MHz": 2.49}, "Ti": {"Vzz_1e21_V_per_m2": -6.44, "asymmetry": 0.42, "Vzz_axis": "towards a neighbouring O", "isotope": "49Ti", "quadrupole_coupling_size_MHz": 38.5, "highest_NQR_line_MHz": 8.09}, "O1": {"Vzz_1e21_V_per_m2": -4.7, "asymmetry": 0.09, "isotope": "17O", "quadrupole_coupling_size_MHz": 2.91, "highest_NQR_line_MHz": 0.871}, "O2": {"Vzz_1e21_V_per_m2": 2.6, "asymmetry": 0.86, "isotope": "17O", "quadrupole_coupling_size_MHz": 1.61, "highest_NQR_line_MHz": 0.435}, "O3": {"Vzz_1e21_V_per_m2": -4.8, "asymmetry": 0.88, "isotope": "17O", "quadrupole_coupling_size_MHz": 2.97, "highest_NQR_line_MHz": 0.801}}}, "structure": {"cell": {"a": 9.789, "b": 5.028, "c": 7.135, "beta": 111.72}, "sites": [["Cr", "8f", 0.1233, 0.4933, 0.2135], ["Ti", "4a", 0, 0, 0], ["O", "4e", 0, 0.8068, 0.25], ["O", "8f", 0.0828, 0.3366, 0.4458], ["O", "8f", 0.1876, 0.1512, 0.1524]], "relaxed_in": "r²SCAN+U (U = 1 eV on Cr and 1.4 eV on Ti)", "starting_structure": "a calculated one from the Alexandria database"}, "ground_state": {"method": "r²SCAN+U", "program": "dft", "energy_above_hull_meV_per_atom": 55, "magnetic_order": "antiferromagnetic"}, "notes_on_the_results": {"notes": ["Where the asymmetry is near 1, Vzz's sign and axis say little.", "The remaining notes are on the crystal's structure and ground state.", "Another structure of this formula, one from OQMD in space group Cmcm, lies 12 meV per atom below the crystal."]}, "run_times": {"this_property": ["r²SCAN+U single point with electric field gradients (32 atoms, 120 k-points, spin-polarised): 23 s on 16 vCPUs (AMD EPYC)."]}}